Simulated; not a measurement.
{"series": "Rh in elemental metals, on the host's site", "what_changes": "the host", "about": "These values are gathered from the members' own records, and the series may have further members that aren't given here. A pair of members is compared in the methods that have both. The methods disagree on it if two put it in opposite orders, each by more than any stated margin, and it's otherwise too close to tell if one is within that margin. Signs are counted likewise. A percentage is null where the mean size is within the margin. Agreement between methods doesn't show that they're right.", "quantities": [{"quantity": "the solution energy from the guest's element, with the replaced atom going to its own pure element, in eV", "methods_and_checks": [{"for": ["Al", "Ti", "Cu", "Nb", "Mo", "Ru", "Ag", "Hf", "Ta", "β-Ta", "W", "β-W", "Re", "Os", "Ir", "Au"], "about": "Calculated in the DFT code at 0 K, at r²SCAN's structures, which began from a learned potential's search. The other methods are single points. These solution energies haven't been checked against measurements."}, {"for": ["V", "Co", "fcc Co", "Ni", "Pd", "Pt"], "about": "The other methods are single points. These solution energies haven't been checked against measurements."}], "members": [{"member": "Al", "r²SCAN": -2.14, "PBEsol": -1.97, "RPBE": -2.0, "optB86b-vdW": -1.95}, {"member": "Ti", "r²SCAN": -0.93, "PBEsol": -0.9, "RPBE": -0.88, "optB86b-vdW": -0.93}, {"member": "V"}, {"member": "Co"}, {"member": "fcc Co"}, {"member": "Ni"}, {"member": "Cu", "r²SCAN": 0.0, "PBEsol": 0.06, "RPBE": 0.0, "optB86b-vdW": 0.03}, {"member": "Nb", "r²SCAN": -1.38, "PBEsol": -1.29, "RPBE": -1.26, "optB86b-vdW": -1.29}, {"member": "Mo", "r²SCAN": 0.59, "PBEsol": 0.52, "RPBE": 0.52, "optB86b-vdW": 0.49}, {"member": "Ru", "r²SCAN": 0.0, "PBEsol": -0.02, "RPBE": -0.01, "optB86b-vdW": -0.02}, {"member": "Pd"}, {"member": "Ag", "r²SCAN": 0.58, "PBEsol": 0.6, "RPBE": 0.58, "optB86b-vdW": 0.57}, {"member": "Hf", "r²SCAN": -0.49, "PBEsol": -0.48, "RPBE": -0.52, "optB86b-vdW": -0.52}, {"member": "Ta", "r²SCAN": -1.44, "PBEsol": -1.28, "RPBE": -1.31, "optB86b-vdW": -1.27}, {"member": "β-Ta", "r²SCAN": -1.41, "PBEsol": -1.38, "RPBE": -1.31, "optB86b-vdW": -1.36}, {"member": "W", "r²SCAN": 0.99, "PBEsol": 0.89, "RPBE": 0.87, "optB86b-vdW": 0.86}, {"member": "β-W", "r²SCAN": -0.05, "PBEsol": -0.15, "RPBE": -0.07, "optB86b-vdW": -0.11}, {"member": "Re", "r²SCAN": -0.55, "PBEsol": -0.52, "RPBE": -0.48, "optB86b-vdW": -0.49}, {"member": "Os", "r²SCAN": 0.14, "PBEsol": 0.1, "RPBE": 0.13, "optB86b-vdW": 0.12}, {"member": "Ir", "r²SCAN": -0.09, "PBEsol": -0.1, "RPBE": -0.08, "optB86b-vdW": -0.09}, {"member": "Pt"}, {"member": "Au", "r²SCAN": 0.36, "PBEsol": 0.37, "RPBE": 0.36, "optB86b-vdW": 0.35}]}, {"quantity": "the migration barrier of the guest and a vacancy as a pair, along the easiest direction, in eV", "methods_and_checks": [{"for": ["Al", "Ti", "Cu", "Nb", "Mo", "Ru", "Ag", "Hf", "Ta", "W", "β-W", "Re", "Os", "Ir", "Au"], "about": "Calculated in the DFT code at 0 K, at r²SCAN's structures, which began from a learned potential's search. The other methods are single points. In metals, solutes' activation energies by vacancies were on average 6% off the measured ones, and their differences 74%. That misses our mark for the differences."}, {"for": ["V", "Co", "fcc Co", "Ni", "Pd", "Pt"], "about": "The other methods are single points. In metals, solutes' activation energies by vacancies were on average 6% off the measured ones, and their differences 74%. That misses our mark for the differences."}], "members": [{"member": "Al", "r²SCAN": 1.55, "PBEsol": 1.43, "RPBE": 1.29, "optB86b-vdW": 1.31}, {"member": "Ti", "note": "Its own record lists a doubt.", "r²SCAN": 0.75, "PBEsol": 0.71, "RPBE": 0.62, "optB86b-vdW": 0.67}, {"member": "V"}, {"member": "Co"}, {"member": "fcc Co"}, {"member": "Ni"}, {"member": "Cu", "r²SCAN": 1.25, "PBEsol": 1.29, "RPBE": 1.13, "optB86b-vdW": 1.17}, {"member": "Nb", "r²SCAN": 1.64, "PBEsol": 1.62, "RPBE": 1.45, "optB86b-vdW": 1.55}, {"member": "Mo", "r²SCAN": 1.33, "PBEsol": 1.17, "RPBE": 1.16, "optB86b-vdW": 1.13}, {"member": "Ru", "r²SCAN": 2.35, "PBEsol": 2.42, "RPBE": 2.15, "optB86b-vdW": 2.3}, {"member": "Pd"}, {"member": "Ag", "r²SCAN": 1.27, "PBEsol": 1.32, "RPBE": 1.2, "optB86b-vdW": 1.27}, {"member": "Hf", "r²SCAN": 0.79, "PBEsol": 0.78, "RPBE": 0.69, "optB86b-vdW": 0.73}, {"member": "Ta", "r²SCAN": 1.82, "PBEsol": 1.73, "RPBE": 1.6, "optB86b-vdW": 1.66}, {"member": "W", "r²SCAN": 1.85, "PBEsol": 1.7, "RPBE": 1.64, "optB86b-vdW": 1.67}, {"member": "β-W", "r²SCAN": 3.39, "PBEsol": 3.2, "RPBE": 3.13, "optB86b-vdW": 3.11}, {"member": "Re", "r²SCAN": 2.1, "PBEsol": 2.17, "RPBE": 1.92, "optB86b-vdW": 2.04}, {"member": "Os", "r²SCAN": 3.21, "PBEsol": 3.25, "RPBE": 2.98, "optB86b-vdW": 3.07}, {"member": "Ir", "r²SCAN": 2.65, "PBEsol": 2.78, "RPBE": 2.44, "optB86b-vdW": 2.57}, {"member": "Pt"}, {"member": "Au", "r²SCAN": 1.35, "PBEsol": 1.53, "RPBE": 1.29, "optB86b-vdW": 1.4}]}, {"quantity": "the activation energy with equilibrium vacancies, in eV", "methods_and_checks": [{"for": ["Al", "Ti", "Cu", "Nb", "Mo", "Ru", "Ag", "Hf", "Ta", "W", "β-W", "Re", "Os", "Ir", "Au"], "about": "Calculated in the DFT code at 0 K, at r²SCAN's structures, which began from a learned potential's search. The other methods are single points. In metals, solutes' activation energies by vacancies were on average 6% off the measured ones, and their differences 74%. That misses our mark for the differences."}, {"for": ["V", "Co", "fcc Co", "Ni", "Pd", "Pt"], "about": "The other methods are single points. In metals, solutes' activation energies by vacancies were on average 6% off the measured ones, and their differences 74%. That misses our mark for the differences."}], "members": [{"member": "Al", "r²SCAN": 2.26, "PBEsol": 2.13, "RPBE": 1.86, "optB86b-vdW": 1.87}, {"member": "Ti", "note": "Its own record lists a doubt.", "r²SCAN": 2.83, "PBEsol": 2.72, "RPBE": 2.53, "optB86b-vdW": 2.65}, {"member": "V"}, {"member": "Co"}, {"member": "fcc Co"}, {"member": "Ni"}, {"member": "Cu", "r²SCAN": 2.41, "PBEsol": 2.55, "RPBE": 2.09, "optB86b-vdW": 2.32}, {"member": "Nb", "r²SCAN": 4.17, "PBEsol": 4.25, "RPBE": 3.84, "optB86b-vdW": 4.13}, {"member": "Mo", "r²SCAN": 3.88, "PBEsol": 3.67, "RPBE": 3.46, "optB86b-vdW": 3.56}, {"member": "Ru", "r²SCAN": 5.04, "PBEsol": 5.34, "RPBE": 4.69, "optB86b-vdW": 5.12}, {"member": "Pd"}, {"member": "Ag", "r²SCAN": 2.1, "PBEsol": 2.29, "RPBE": 1.84, "optB86b-vdW": 2.2}, {"member": "Hf", "r²SCAN": 3.18, "PBEsol": 3.02, "RPBE": 2.81, "optB86b-vdW": 2.94}, {"member": "Ta", "r²SCAN": 4.67, "PBEsol": 4.71, "RPBE": 4.26, "optB86b-vdW": 4.55}, {"member": "W", "r²SCAN": 4.82, "PBEsol": 4.5, "RPBE": 4.29, "optB86b-vdW": 4.37}, {"member": "β-W", "r²SCAN": 6.85, "PBEsol": 6.72, "RPBE": 6.33, "optB86b-vdW": 6.48}, {"member": "Re", "r²SCAN": 5.3, "PBEsol": 5.6, "RPBE": 5.0, "optB86b-vdW": 5.32}, {"member": "Os", "r²SCAN": 6.3, "PBEsol": 6.55, "RPBE": 5.88, "optB86b-vdW": 6.21}, {"member": "Ir", "r²SCAN": 4.3, "PBEsol": 4.61, "RPBE": 3.91, "optB86b-vdW": 4.31}, {"member": "Pt"}, {"member": "Au", "r²SCAN": 1.77, "PBEsol": 2.19, "RPBE": 1.57, "optB86b-vdW": 2.01}]}, {"quantity": "the binding energy of the lowest pair of the guest and a vacancy, positive where they attract, in eV", "methods_and_checks": [{"for": ["Al", "Ti", "Cu", "Nb", "Mo", "Ru", "Ag", "Hf", "Ta", "W", "β-W", "Re", "Os", "Ir", "Au"], "about": "Calculated in the DFT code at 0 K, at r²SCAN's structures, which began from a learned potential's search. The other methods are single points. In metals, solutes' activation energies by vacancies were on average 6% off the measured ones, and their differences 74%. That misses our mark for the differences."}, {"for": ["V", "Co", "fcc Co", "Ni", "Pd", "Pt"], "about": "The other methods are single points. In metals, solutes' activation energies by vacancies were on average 6% off the measured ones, and their differences 74%. That misses our mark for the differences."}], "members": [{"member": "Al", "r²SCAN": 0.02, "PBEsol": -0.01, "RPBE": -0.03, "optB86b-vdW": -0.04}, {"member": "Ti", "note": "Its own record lists a doubt.", "r²SCAN": 0.26, "PBEsol": 0.2, "RPBE": 0.18, "optB86b-vdW": 0.19}, {"member": "V"}, {"member": "Co"}, {"member": "fcc Co"}, {"member": "Ni"}, {"member": "Cu", "r²SCAN": 0.0, "PBEsol": -0.01, "RPBE": 0.0, "optB86b-vdW": -0.01}, {"member": "Nb", "r²SCAN": 0.26, "PBEsol": 0.23, "RPBE": 0.22, "optB86b-vdW": 0.22}, {"member": "Mo", "r²SCAN": 0.56, "PBEsol": 0.48, "RPBE": 0.5, "optB86b-vdW": 0.47}, {"member": "Ru", "r²SCAN": 0.12, "PBEsol": 0.12, "RPBE": 0.11, "optB86b-vdW": 0.11}, {"member": "Pd"}, {"member": "Ag", "r²SCAN": 0.02, "PBEsol": 0.02, "RPBE": -0.01, "optB86b-vdW": 0.01}, {"member": "Hf", "r²SCAN": 0.14, "PBEsol": 0.11, "RPBE": 0.13, "optB86b-vdW": 0.11}, {"member": "Ta", "r²SCAN": 0.31, "PBEsol": 0.3, "RPBE": 0.29, "optB86b-vdW": 0.29}, {"member": "W", "r²SCAN": 0.64, "PBEsol": 0.61, "RPBE": 0.59, "optB86b-vdW": 0.58}, {"member": "β-W", "r²SCAN": 0.3, "PBEsol": 0.23, "RPBE": 0.27, "optB86b-vdW": 0.24}, {"member": "Re", "r²SCAN": 0.05, "PBEsol": 0.06, "RPBE": 0.06, "optB86b-vdW": 0.05}, {"member": "Os", "r²SCAN": 0.18, "PBEsol": 0.18, "RPBE": 0.18, "optB86b-vdW": 0.17}, {"member": "Ir", "r²SCAN": 0.01, "PBEsol": 0.0, "RPBE": 0.01, "optB86b-vdW": 0.01}, {"member": "Pt"}, {"member": "Au", "r²SCAN": 0.01, "PBEsol": 0.0, "RPBE": 0.0, "optB86b-vdW": 0.0}]}]}